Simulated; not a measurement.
{"formula": "Ba6RhAs2Br3", "space_group": "C2/m", "property": "refractive index and optical absorption", "method": {"name": "r²SCAN+rVV10 by independent particles, moved to HSE06's gap, without excitons, local fields, phonons or spin–orbit coupling", "program": "dft", "known_error": "In our tests on 54 crystals with direct gaps over 1.2 eV, it missed the refractive index measured below the gap by 3% on average, while Abbe numbers were about a quarter too high, and absorption near the edge was often only half the measured."}, "notes": ["The onsets share the error of HSE06's gap. In our tests on 13 compounds of Ru, Rh or Os without moments, to which it gave under 2.3 eV, HSE06's gap was always wider than the measured one, by 0.35 eV on average.", "Coordinates of k are in the reciprocal axes of the conventional cell.", "The remaining notes are on the crystal's structure and ground state.", "In our tests on compounds of Rh, Ir, Pd, Pt or Au with oxygen or a halogen, the gap in r²SCAN+rVV10 was typically 30 to 50% narrower than HSE06's, which may itself be too wide."], "structure": {"cell": {"a": 8.068, "b": 13.973, "c": 8.262, "beta": 109.03}, "sites": [["Ba", "4i", 0.2485, 0, 0.7859], ["Ba", "8j", 0.2318, 0.1602, 0.2148], ["Rh", "2a", 0, 0, 0], ["As", "4g", 0, 0.3334, 0], ["Br", "2d", 0, 0.5, 0.5], ["Br", "4h", 0, 0.1686, 0.5]], "relaxed_in": "r²SCAN+rVV10", "starting_structure": "a calculated one from the Alexandria database"}, "values": {"refractive_index_at_long_wavelengths": 2.61, "electronic_permittivity": 6.83, "refractive_index_at_589_nm": 3.69, "refractive_index_at_589_nm_by_polarisation": {"perpendicular to the ab plane": 3.26, "along a": 3.83, "along b": 3.95}, "birefringence_at_long_wavelengths": 0.116, "birefringence_at_589_nm": 0.687, "abbe_number": null, "onset_of_direct_absorption_at_1_per_μm_eV": 2.02, "onset_above_band_gap_eV": 0.02, "onset_of_direct_absorption_at_10_per_μm_eV": 2.16, "direct_absorption_at_589_nm_per_μm": 5.0, "efficiency_of_an_ideal_solar_cell_0.5_μm_thick_by_direct_absorption_percent": 22.1}, "ground_state": {"method": "r²SCAN+rVV10", "program": "dft", "energy_above_hull_meV_per_atom": 0, "magnetic_order": "none"}, "notes_on_the_results": {"notes": ["Every transition is moved up by 0.22 eV, which makes the least direct gap 2.01 eV, as in HSE06. That is also its band gap.", "The transition across r²SCAN+rVV10's least direct gap, at the zone-boundary point k = (0.5, 0.5, 0), is weak: its Kane energy 2|p|²/m is 0.20 eV, as a mean over polarisations. The first transition at that point whose mean Kane energy is 1 eV or more lies 0.47 eV higher.", "The polarisations' onsets lie close together: their spread, from where one reaches 1 per μm to where all do, is 0.03 eV.", "Up to 9 eV, the mean ε₂, smoothed by 0.1 eV, has peaks of 11 at 2.5 eV and 5.4 at 6.3 eV.", "Light of 589 nm lies above the direct gap, so the index there is the real part of a complex one, which we haven't tested and which can change fast with the wavelength. The mean index doesn't rise from 656 nm to 486, where it is 3.21 and 3.21, so it has no Abbe number.", "Sunlight (AM1.5G) offers 14.5 mA/cm² above the band gap of 2.01 eV, of which a film 500 nm thick on a mirror, with no reflection at its front, absorbs 14.1. With only the radiative loss of a perfect absorber with that gap, a film's efficiency would be 22.1%."]}, "run_times": {"this_property": ["HSE06 single point with band energies (12 atoms, 3×3×3 k-mesh, bands at 11 k-points): 27 s on 16 vCPUs (AMD EPYC).", "r²SCAN+rVV10 single point with independent-particle optics (12 atoms, 36 k-points, 174 bands, k·p interpolation between the k-points): 93 s on 4 vCPUs (AMD EPYC).", "r²SCAN+rVV10 single point with independent-particle optics (12 atoms, 36 k-points, 1 k-point for the optics, 61 empty bands): 47 s on 4 vCPUs (AMD EPYC).", "Together these used 17 vCPU-minutes."]}}